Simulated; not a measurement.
{"formula": "CoP2", "space_group": "P2_1/c", "property": "the gap and the moments in a hybrid functional", "method": {"name": "a hybrid functional, starting from the crystal as relaxed in r²SCAN", "program": "dft", "settings": {"hybrid": "PBE0"}, "run_in": "PBE0", "as_run": ["The DFT code calculated the crystal as relaxed in r²SCAN, with no atom moved, in PBE0, which has 25% exact exchange at every range, with the rest of exchange and correlation from PBE."], "in_general": "Bands and any moments are made self-consistent in the hybrid from the ground state's magnetic order, with atoms held and without spin–orbit coupling. The less a crystal screens, the more exact exchange it needs. In our tests against 125 nonmagnetic solids' measured gaps, HSE06 was mostly nearer where PBE0 gave under 5 eV, which averaged 0.5 too wide. PBE0 was nearer above. Beyond 6.5 eV both fell short. The DFT code gives the levels and the moments, and our own scripts find the band edges among them.", "caveats": ["If this gap lies between the filled and the empty d levels of Co, a hybrid may overstate it, since in pyrite HSE06 sets such levels over 1 eV farther apart than GW does (Zhang and Jiang, 2021, Front. Chem. 9, 747972)."]}, "notes": ["The DFT code calculated the crystal as relaxed in r²SCAN, with no atom moved, in PBE0, which has 25% exact exchange at every range, with the rest of exchange and correlation from PBE."], "structure": {"cell": {"a": 5.519, "b": 5.523, "c": 5.586, "beta": 114.34}, "sites": [["Co", "4e", 0.2279, 0.0019, 0.2123], ["P", "4e", 0.1607, 0.1279, 0.8187], ["P", "4e", 0.3424, 0.6262, 0.1327]], "relaxed_in": "r²SCAN", "starting_structure": "a measured one from the Crystallography Open Database"}, "values": {"band_gap_by_PBE0_in_eV": 1.38}, "notes_on_the_results": {"notes": ["Band gap (PBE0): 1.38 eV, direct, at the zone-boundary point k = (0.5, 0, 0). If this gap lies between the filled and the empty d levels of Co, a hybrid may overstate it, since in pyrite HSE06 sets such levels over 1 eV farther apart than GW does (Zhang and Jiang, 2021, Front. Chem. 9, 747972). r²SCAN's own gap is 0.56 eV, from the zone-boundary point k = (0.5, 0, 0) to a point near k = (0.04, 0, 0.22), and its least direct gap is 0.58 eV. Here k is in the reciprocal axes of the conventional cell."]}, "run_times": {"this_calculation": ["PBE0 single point (12 atoms, 90 k-points): 31 s on 16 vCPUs (AMD EPYC).", "PBE0 single point with band energies (12 atoms, 90 k-points, bands at 12 k-points): 30 s on 16 vCPUs (AMD EPYC).", "Together these used 16 vCPU-minutes."]}}